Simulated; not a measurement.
{"formula": "Y2AuO2", "space_group": "I4/mmm", "property": "optical response and colour of a metal", "method": {"name": "r²SCAN", "program": "dft", "known_error": "In our tests on 21 metals, its reflectance near 633 nm missed the measured one by 4 percentage points in the median, but by 19 to 28 in copper, TiN and AuAl₂, and in an earlier test by 38 in VN."}, "notes": ["The spectrum is that of independent particles, without local fields or spin–orbit coupling. The free electrons' damping isn't calculated, but taken as 0.1 eV. The transitions between bands are smeared by 0.1 eV, and their lifetimes, which would smooth peaks and dips, are left out.", "A reflectance is a flat surface's at normal incidence, and the colour is that of its mirror reflection in daylight. They and ε are means over polarisations. The film is free-standing and has that mean ε, and the sunlight is AM1.5G. The sphere is far smaller than the wavelength, and a value for a range is a mean over photon energy. The dip is the lowest clear local minimum from 390 to 750 nm, and its place is only rough.", "r²SCAN puts the filled d bands of Au too high, so any transitions from them begin too low, in a true metal by some tenths of an eV.", "The lowest plasmon is taken as the first energy at which ε₁ rises through zero with an ε₂ under 2, or under 5 if that zero is sharp. The strongest peak of energy loss can lie far higher."], "values": {"unscreened_plasma_energy_of_free_electrons_eV": 4.18, "least_unscreened_plasma_energy_over_polarisations_eV": 0.47, "polarisation_of_plasmon_and_onset": "across c", "lowest_plasmon_eV": 2.16, "interband_onset_eV": null, "width_of_clear_window_above_plasmon_eV": 0.22, "reflectance_percent": {"450 nm": 19, "550 nm": 9, "633 nm": 46, "650 nm": 47}, "permittivity_at_633_nm": {"ε1": 0.79, "ε2": 1.4}, "dip_in_reflectance": {"wavelength_nm": 540, "reflectance_percent": 9}, "interband_ε2": {"0.5 eV": 11, "0.75 eV": 4.3, "1 eV": 1.4, "1.25 eV": 0.75, "1.5 eV": 1.1, "2 eV": 1.0, "3 eV": 2.9, "5 eV": 6.1}, "colour_CIELAB": {"L*": 50, "a*": 41, "b*": 1, "C*": 41}, "sunlight_absorbed_by_an_opaque_piece_percent": 54, "daylight_through_a_10_nm_film_percent": 88, "width_of_hyperbolic_range_eV": 1.76, "absorption_of_a_small_sphere_in_water_um2_per_um3": {"400 to 700 nm": 20, "700 to 1350 nm": 16}, "mean_interband_ε2_from_800_to_2500_nm": 2.9}, "structure": {"cell": {"a": 3.865, "c": 11.898}, "sites": [["Y", "4e", 0, 0, 0.3425], ["Au", "2a", 0, 0, 0], ["O", "4d", 0, 0.5, 0.25]], "relaxed_in": "r²SCAN", "starting_structure": "a calculated one from the Alexandria database"}, "ground_state": {"method": "r²SCAN", "program": "dft", "energy_above_hull_meV_per_atom": 49, "magnetic_order": "none"}, "notes_on_the_results": {"notes": ["The free electrons' plasma energy is 4.18 eV (5.1 across c and 0.5 along c). The plasmon is given for light polarised across c, where the crystal conducts best. With the transitions between bands, the lowest plasmon lies at 2.16 eV, where that polarisation's ε₁ rises through zero and ε₂, with the free electrons' part, is 0.79. By axis, the lowest plasmons are: 2.16 eV across c and 6.57 eV (a zero at 0.15 eV is too damped) along c.", "Up to 8 eV, the mean ε₂ of the transitions between bands has local peaks of 1.6 at 1.8 eV, 3.0 at 3.0 eV and 8.5 at 5.4 eV. For light polarised across c, the ε₂ of the transitions between bands is already over 1 at 0.3 eV, the lowest energy that is looked at, so no onset is given. But it falls under 1 higher up. Counting only energies below 5 eV, it stays there longest from 1.94 eV, and that stretch ends at 2.37 eV. It stays under 1 from the plasmon up to 2.37 eV, which is a clear window of 0.22 eV.", "At 633 nm, by axis, ε is −2.0 + 1.3i across c and 6.3 + 1.7i along c. Depending on the polarisation, it reflects 59% across c and 19% along c, a contrast of 39 points by the unrounded values.", "Between 0.5 and 5 eV, a small sphere of it in water absorbs with its most prominent peak at 1.77 eV, where its cross-section for each volume is 71 μm² per μm³ and ε is −3.4 + 1.8i for the polarisation that absorbs most. The sphere's plasmon needs ε₁ near −3.5 and a small ε₂.", "From 0.3 eV, the lowest energy that is looked at, to 2.06 eV the crystal is hyperbolic: ε₁ is negative for one polarisation and positive for another, and in both larger in size than ε₂. The loss matters least at 1.16 eV, where ε is −16 + 2.8i across c and 7.1 + 0.24i along c. Its upper end is set by the negative ε₁, and just beyond it ε is −0.90 + 0.92i across c."]}, "run_times": {"this_property": ["r²SCAN single point with independent-particle optics (5 atoms, 800 k-points, 400-point k-mesh for the optics, 65 bands, k·p interpolation between the k-points): 30 s on 4 vCPUs (AMD EPYC)."]}}